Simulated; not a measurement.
{"material": "amorphous Al₀.₇La₀.₃O₁.₅ on GaN", "family": "amorphous insulators on GaN and silicon carbide", "design": {"channel": "GaN", "host": "Al", "guest": "La", "share": 0.3, "nitrogen": 0}, "what": "one cell of amorphous Al₀.₇La₀.₃O₁.₅", "formula": "Al31La13O66", "method": "Quenched from the melt with the learned potential PET-MAD, which also gave the vibrations, and relaxed with its cell in r²SCAN (our DFT code). The gap with vibrations is from one snapshot, so its difference from the gap at rest is noisy. A gap is at Γ. It passes over one filled level for every 20 anions, and up to as many empty ones that are spread over fewer than ten atoms. Our DFT code is version 0.2.0, and VASP is version 6.6.1, in our patched build r10. PET-MAD gives forces in two ways, as the gradient of its energy and by a quicker direct prediction, which needn't agree with it. This cell was quenched with the gradient, and the glasses in the method's own check against measurements with the direct forces. The optical permittivity is from r²SCAN in VASP.", "check_against_measurements": {"summary": "Barriers for holes were compared with 18 photoemission values from three groups, mostly of simple oxides on GaN. A change of insulator within one group's values was 0.63 eV off, against 1.03 eV for predicting no change, but among the metal oxides alone it was hardly better than predicting no change. Barriers for electrons failed the same check (1.6 eV off, no better than no change), and oxynitrides, the interface's own dipole and the other properties are unchecked.", "properties": {"barrier for holes": {"bar": "missed, with an error in a change of 0.63 eV, where 0.5 was allowed and predicting no change gives 1.03", "least_change_taken_as_resolved": "0.65 eV"}}, "failed": {"barrier for electrons": "an error in a change of 1.63 eV, against a bar of 0.50 and 1.60 for predicting no change"}}, "known_limit": "Against 12 measured cases on GaN and SiC, ten of this method's conduction edges were within about 0.8 eV, as often high as low. MgO's was about 3 eV too low, and that of an oxide of Al and Ti 1.5 eV too high. So a change in the barrier for electrons between insulators was no better than predicting none.", "caveats": ["By our own rule, a cell is partly crystallised if its cations' strongest Bragg peak is over half a perfect crystal's. Glassy ones have 0.15 to 0.4 of it, and some lie between.", "The hybrid's gaps of these glasses can miss those of real films by about 2 eV either way. Silica's is 9.9 eV against a measured 8.9 (Afanas'ev and Stesmans, 2000), and MgO's barriers on GaN are 2.3 eV for holes and 0.1 for electrons, against a measured 1.2 and 2.8 (Supardan and colleagues, 2019)."], "quench_ps": 13.8, "partly_crystallised": false, "density_g_cm3": 4.157, "optical_permittivity_zz": 3.136, "gap_ev": {"r2scan": 4.454, "hse06": 5.582, "dielectric_dependent_pbe0": 6.978, "dielectric_dependent_pbe0_with_vibrations": 6.702}, "cations": {"Al": {"anions_around": 4.226, "median_bond_angstrom": 1.774}, "La": {"anions_around": 7.077, "median_bond_angstrom": 2.516}}, "largest_force_left_ev_angstrom": 0.044, "structure_from_learned_potential": {"lattice_angstrom": [[11.421, 0.0, 0.0], [0.0, 11.421, 0.0], [0.0, 0.0, 11.421]], "sites_fractional": [["O", 0.6515, 0.1907, 0.6115], ["Al", 0.7822, 0.9038, 0.4121], ["O", 0.2809, 0.4242, 0.4676], ["O", 0.2605, 0.8232, 0.0445], ["Al", 0.9937, 0.1566, 0.4712], ["O", 0.5469, 0.525, 0.7965], ["Al", 0.3196, 0.3863, 0.3255], ["O", 0.0302, 0.1186, 0.3259], ["O", 0.269, 0.5813, 0.6405], ["Al", 0.2023, 0.5678, 0.1847], ["O", 0.6433, 0.7931, 0.8179], ["La", 0.6426, 0.6465, 0.6475], ["O", 0.797, 0.2424, 0.9628], ["La", 0.4698, 0.8452, 0.4629], ["O", 0.8809, 0.8975, 0.765], ["O", 0.5068, 0.5147, 0.0308], ["O", 0.2785, 0.9176, 0.4921], ["Al", 0.7133, 0.1539, 0.8607], ["Al", 0.1605, 0.3358, 0.9342], ["O", 0.0751, 0.8519, 0.657], ["O", 0.5832, 0.2288, 0.8525], ["Al", 0.7787, 0.3681, 0.4824], ["Al", 0.7992, 0.1271, 0.5989], ["O", 0.7435, 0.4419, 0.614], ["Al", 0.2977, 0.7282, 0.2925], ["O", 0.2192, 0.0509, 0.6739], ["O", 0.3457, 0.2476, 0.6471], ["O", 0.1589, 0.4603, 0.845], ["Al", 0.5785, 0.4896, 0.397], ["Al", 0.1777, 0.5967, 0.9092], ["O", 0.8028, 0.7979, 0.9985], ["O", 0.3543, 0.6764, 0.4253], ["La", 0.9719, 0.6994, 0.0965], ["O", 0.6577, 0.8413, 0.3431], ["O", 0.3492, 0.6209, 0.1892], ["La", 0.9838, 0.127, 0.8737], ["O", 0.046, 0.905, 0.1509], ["La", 0.1444, 0.3997, 0.6437], ["O", 0.9804, 0.5183, 0.5961], ["Al", 0.3351, 0.6853, 0.7296], ["O", 0.9083, 0.386, 0.7986], ["Al", 0.9697, 0.0172, 0.2236], ["Al", 0.1077, 0.8354, 0.813], ["O", 0.7948, 0.6057, 0.7757], ["O", 0.6591, 0.5136, 0.243], ["O", 0.0756, 0.7058, 0.8794], ["O", 0.4943, 0.9251, 0.0413], ["Al", 0.2805, 0.1605, 0.7583], ["Al", 0.4523, 0.2269, 0.9318], ["O", 0.3745, 0.8579, 0.2674], ["O", 0.2674, 0.0344, 0.1207], ["O", 0.7225, 0.0074, 0.5147], ["O", 0.3295, 0.234, 0.2864], ["Al", 0.4991, 0.5663, 0.1737], ["La", 0.5343, 0.344, 0.6747], ["O", 0.8306, 0.6855, 0.256], ["O", 0.212, 0.2695, 0.0634], ["O", 0.3307, 0.6181, 0.8713], ["O", 0.6831, 0.117, 0.1595], ["O", 0.629, 0.6351, 0.4286], ["O", 0.4953, 0.5005, 0.5378], ["O", 0.1384, 0.5688, 0.0514], ["La", 0.4775, 0.9199, 0.8244], ["Al", 0.8794, 0.3829, 0.9469], ["O", 0.0134, 0.3227, 0.9935], ["O", 0.8246, 0.3171, 0.1967], ["Al", 0.8166, 0.4742, 0.2202], ["Al", 0.4325, 0.4991, 0.899], ["Al", 0.8657, 0.4921, 0.7], ["O", 0.4594, 0.4495, 0.2931], ["O", 0.9738, 0.5122, 0.2158], ["O", 0.9357, 0.1136, 0.1046], ["O", 0.87, 0.8127, 0.5054], ["O", 0.4587, 0.7424, 0.6624], ["O", 0.8421, 0.4654, 0.3841], ["Al", 0.9318, 0.897, 0.6208], ["Al", 0.8037, 0.1935, 0.1112], ["Al", 0.5835, 0.0741, 0.5432], ["La", 0.291, 0.1299, 0.4814], ["O", 0.8462, 0.959, 0.2864], ["O", 0.822, 0.143, 0.7516], ["O", 0.2634, 0.8241, 0.7564], ["La", 0.562, 0.2318, 0.2678], ["O", 0.1142, 0.2355, 0.5168], ["O", 0.8238, 0.4981, 0.0355], ["O", 0.4978, 0.9846, 0.6302], ["O", 0.3812, 0.3557, 0.8816], ["O", 0.5011, 0.0966, 0.416], ["Al", 0.1593, 0.9355, 0.0531], ["Al", 0.311, 0.1824, 0.1356], ["Al", 0.7687, 0.8722, 0.8634], ["La", 0.6741, 0.9135, 0.132], ["O", 0.8601, 0.2366, 0.4994], ["O", 0.3761, 0.1087, 0.8654], ["O", 0.1482, 0.6828, 0.2771], ["O", 0.0983, 0.9564, 0.9107], ["O", 0.942, 0.0448, 0.5689], ["O", 0.1551, 0.231, 0.8177], ["Al", 0.3521, 0.5527, 0.515], ["Al", 0.6794, 0.6865, 0.2906], ["O", 0.6368, 0.3474, 0.4235], ["O", 0.4525, 0.2109, 0.0842], ["Al", 0.3672, 0.903, 0.1203], ["La", 0.0433, 0.3114, 0.201], ["Al", 0.2165, 0.9079, 0.6282], ["La", 0.6799, 0.6193, 0.952], ["O", 0.5852, 0.7027, 0.1649], ["La", 0.9673, 0.6189, 0.4095], ["O", 0.7038, 0.0076, 0.9105], ["O", 0.2012, 0.432, 0.2468]]}, "structure_after_r2scan": {"lattice_angstrom": [[11.701, -0.06, 0.328], [-0.06, 11.359, -0.263], [0.328, -0.263, 11.129]], "sites_fractional": [["O", 0.6497, 0.1912, 0.604], ["Al", 0.7891, 0.8974, 0.4064], ["O", 0.2681, 0.4267, 0.4613], ["O", 0.2958, 0.8468, 0.9967], ["Al", 0.9944, 0.1554, 0.4702], ["O", 0.5498, 0.5272, 0.8054], ["Al", 0.3144, 0.3961, 0.314], ["O", 0.0316, 0.1157, 0.3183], ["O", 0.2668, 0.5711, 0.6489], ["Al", 0.1673, 0.5824, 0.2108], ["O", 0.6448, 0.8092, 0.8132], ["La", 0.6418, 0.6461, 0.6608], ["O", 0.7973, 0.2506, 0.9703], ["La", 0.4857, 0.8285, 0.4587], ["O", 0.8917, 0.8999, 0.7757], ["O", 0.4834, 0.5233, 0.0393], ["O", 0.2644, 0.8808, 0.4609], ["Al", 0.7163, 0.1564, 0.8704], ["Al", 0.1566, 0.3214, 0.9343], ["O", 0.0684, 0.8444, 0.6412], ["O", 0.5862, 0.2169, 0.8513], ["Al", 0.7776, 0.3662, 0.4801], ["Al", 0.7932, 0.1289, 0.5928], ["O", 0.7453, 0.4395, 0.6218], ["Al", 0.2781, 0.756, 0.334], ["O", 0.2269, 0.0366, 0.6499], ["O", 0.3508, 0.2339, 0.6292], ["O", 0.1645, 0.4559, 0.8683], ["Al", 0.5783, 0.4911, 0.3944], ["Al", 0.177, 0.6019, 0.9198], ["O", 0.7894, 0.7953, 0.0036], ["O", 0.3591, 0.6735, 0.436], ["La", 0.9609, 0.7141, 0.0948], ["O", 0.6684, 0.8345, 0.3392], ["O", 0.3164, 0.642, 0.2093], ["La", 0.9751, 0.1115, 0.8691], ["O", 0.0652, 0.9042, 0.1332], ["La", 0.1345, 0.4004, 0.651], ["O", 0.9808, 0.521, 0.607], ["Al", 0.3302, 0.6824, 0.7321], ["O", 0.9176, 0.3909, 0.8026], ["Al", 0.9783, 0.0116, 0.2113], ["Al", 0.0995, 0.8267, 0.7991], ["O", 0.7888, 0.6054, 0.7916], ["O", 0.6741, 0.5066, 0.2533], ["O", 0.0748, 0.6988, 0.8705], ["O", 0.5062, 0.9339, 0.0434], ["Al", 0.2794, 0.1507, 0.7423], ["Al", 0.4501, 0.2246, 0.9204], ["O", 0.3786, 0.8602, 0.2641], ["O", 0.2725, 0.0323, 0.126], ["O", 0.7241, 0.0109, 0.5004], ["O", 0.3269, 0.2408, 0.2822], ["Al", 0.4549, 0.5887, 0.1813], ["La", 0.5304, 0.3418, 0.6708], ["O", 0.8284, 0.6645, 0.2549], ["O", 0.2094, 0.2536, 0.0569], ["O", 0.3276, 0.6194, 0.8752], ["O", 0.6945, 0.1281, 0.1779], ["O", 0.6195, 0.6413, 0.4372], ["O", 0.4875, 0.4925, 0.5378], ["O", 0.137, 0.6225, 0.0686], ["La", 0.4656, 0.913, 0.8257], ["Al", 0.8896, 0.384, 0.9563], ["O", 0.0138, 0.3149, 0.9982], ["O", 0.8484, 0.3277, 0.1968], ["Al", 0.8322, 0.4888, 0.2289], ["Al", 0.4259, 0.5029, 0.9007], ["Al", 0.8623, 0.4909, 0.7094], ["O", 0.4545, 0.4646, 0.2915], ["O", 0.0028, 0.5233, 0.229], ["O", 0.9343, 0.1048, 0.0978], ["O", 0.8598, 0.812, 0.5113], ["O", 0.4596, 0.7384, 0.6755], ["O", 0.8515, 0.4667, 0.3918], ["Al", 0.9307, 0.8994, 0.6207], ["Al", 0.8146, 0.1984, 0.1177], ["Al", 0.5831, 0.0734, 0.5309], ["La", 0.2908, 0.1196, 0.4615], ["O", 0.8643, 0.9335, 0.2741], ["O", 0.8165, 0.1418, 0.7477], ["O", 0.251, 0.8151, 0.737], ["La", 0.5549, 0.2419, 0.2615], ["O", 0.1143, 0.2299, 0.5167], ["O", 0.8383, 0.5078, 0.0466], ["O", 0.5012, 0.9743, 0.6154], ["O", 0.3925, 0.3544, 0.8674], ["O", 0.5028, 0.1006, 0.406], ["Al", 0.179, 0.9385, 0.0309], ["Al", 0.3111, 0.1816, 0.1304], ["Al", 0.7688, 0.874, 0.8696], ["La", 0.6713, 0.9236, 0.1391], ["O", 0.862, 0.2365, 0.4948], ["O", 0.3701, 0.1076, 0.8525], ["O", 0.1346, 0.6968, 0.3271], ["O", 0.1051, 0.9559, 0.8962], ["O", 0.9381, 0.0427, 0.5639], ["O", 0.1534, 0.2219, 0.8065], ["Al", 0.3499, 0.5453, 0.5156], ["Al", 0.6781, 0.6729, 0.2895], ["O", 0.6377, 0.3502, 0.4236], ["O", 0.4501, 0.2122, 0.0756], ["Al", 0.3745, 0.9052, 0.1173], ["La", 0.049, 0.3117, 0.2107], ["Al", 0.2113, 0.8903, 0.6071], ["La", 0.6759, 0.6062, 0.9731], ["O", 0.5728, 0.6927, 0.1801], ["La", 0.9655, 0.6282, 0.4326], ["O", 0.7318, 0.0171, 0.9327], ["O", 0.2088, 0.4365, 0.2257]]}, "run_times": ["r²SCAN and HSE06 on the channel's crystal in our DFT code (4 atoms): 11 s on 16 vCPUs (Intel Xeon).", "melt and quench of the insulator on the channel with PET-MAD, 10 runs (292 atoms): 901 to 1,461 s each on 16 vCPUs (AMD EPYC, Intel Xeon).", "r²SCAN relaxation of the stack in our DFT code, 10 runs (382 atoms): 425 to 1,135 s each on 16 vCPUs (AMD EPYC, Intel Xeon).", "melt, quench and vibrations of the glass with PET-MAD, on its energy's gradient, 6 runs (110 atoms): 4,251 to 4,314 s each on 4 vCPUs (AMD EPYC).", "r²SCAN relaxation of the glass in our DFT code, 6 runs (110 atoms): 75 to 379 s each on 16 vCPUs (AMD EPYC, Intel Xeon).", "levels of the glass in our DFT code, once with HSE06 and twice with dielectric-dependent PBE0, 6 runs (110 atoms): 180 to 323 s each on 16 vCPUs (AMD EPYC)."]}